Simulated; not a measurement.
{"formula": "Hf2Ni3IrSi4", "space_group": "P-4m2", "property": "relaxed structure and formation energy", "method": {"name": "r²SCAN", "program": "dft", "known_error": "On alloys and other crystals with few anions or none in our tests, it missed measured formation enthalpies by 0.05 eV per atom and volumes by 1.5% on average. Its competing phases and elements may have used any of our builds. Put on one zero, their energies agreed within 0.13 meV per atom in nine of ten, but about one magnetic run in fifty ended in another state."}, "notes": ["A learned potential took the relaxation's first steps, and DFT finished it. No distortion of lower symmetry was looked for, except any that an order of spins or orbitals brings, so the crystal may be unstable against one.", "The values with spin–orbit coupling rest on a further run, with no atom moved. All the others leave it out.", "The hull is built from a list of measured and predicted phases of these elements, in the same method. Most of those were relaxed by a learned potential and then loosely by DFT, which in a few left the potential's cell as it was.", "In our tests the cohesive energies of 22 transition metals missed by 0.4 eV per atom on average, and a compound carries its elements' errors in proportion.", "The states at the Fermi level are averaged over about 0.1 eV.", "A label such as Ni1 counts that element's sites, in the structure's order.", "Our list of phases has no other structure of this formula, so none was compared."], "values": {"formation_energy_eV_per_atom": -0.812, "energy_above_hull_meV_per_atom": 21, "cohesive_energy_eV_per_atom": 6.06, "band_gap_eV": 0.0, "states_at_fermi_level_per_eV_per_atom": 0.3, "unenhanced_sommerfeld_coefficient_mJ_per_K2_per_mol_of_atoms": 0.7, "density_g_per_cm3": 10.12, "volume_Å3_per_atom": 13.75, "magnetic_order": "none", "formation_energy_with_spin_orbit_eV_per_atom": -0.809, "band_gap_with_spin_orbit_eV": 0.0, "states_at_fermi_level_with_spin_orbit_per_eV_per_atom": 0.29, "dimensions_of_bonding": 3, "is_polar": false, "nearest_neighbours_Å": {"Ni–Si": 2.19, "Ir–Si": 2.35, "Hf–Si": 2.83}, "neighbours": {"Hf": "8 Si (4 at 2.83 and 4 at 3.09 Å), 6 Ni (4 at 2.89 and 2 at 3.09 Å), 2 Ir at 3.09 Å and 4 Hf at 3.73 Å", "Ni1": "4 Si at 2.35 Å, 4 Ir at 2.64 Å and 4 Hf at 3.09 Å [distorted cuboctahedron]", "Ni2": "5 Si (1 at 2.19 and 4 at 2.28 Å) and 4 Hf at 2.89 Å", "Ir": "4 Si at 2.35 Å, 4 Ni at 2.64 Å and 4 Hf at 3.09 Å [distorted cuboctahedron]", "Si1 and Si2": "4 Ni at 2.28 Å, 4 Si at 2.64 Å and 4 Hf at 3.09 Å [distorted cuboctahedron]", "Si3": "3 Ni (1 at 2.19 and 2 at 2.35 Å), 2 Ir at 2.35 Å and 4 Hf at 2.83 Å"}, "shortest_distances_of_other_pairs_Å": {"Ni–Ni": 3.71, "Ir–Ir": 3.73}, "lowest_mixture_of_other_formulas": [{"formula": "HfNi2Si2", "space_group": "I4/mmm", "share_of_atoms": 0.684, "formation_energy_eV_per_atom": -0.774, "structure_is_from": "the Materials Project"}, {"formula": "HfIrSi", "space_group": "Pnma", "share_of_atoms": 0.19, "formation_energy_eV_per_atom": -1.16, "structure_is_by_analogy": true}, {"formula": "Ni5Ir7Si12", "space_group": "P1", "share_of_atoms": 0.126, "formation_energy_eV_per_atom": -0.665, "structure_is_from": "our own calculations"}], "energy_above_that_mixture_meV_per_atom": 21}, "structure": {"cell": {"a": 3.735, "c": 9.856}, "sites": [["Hf", "2g", 0, 0.5, 0.2496], ["Ni", "1a", 0, 0, 0], ["Ni", "2g", 0, 0.5, 0.6325], ["Ir", "1b", 0.5, 0.5, 0], ["Si", "1c", 0.5, 0.5, 0.5], ["Si", "1d", 0, 0, 0.5], ["Si", "2g", 0, 0.5, 0.8549]], "relaxed_in": "r²SCAN", "before_relaxation": {"source": "a calculated one from the Alexandria database", "space_group": "P-4m2", "cell": {"a": 3.773, "c": 9.866}, "sites": [["Hf", "2g", 0, 0.5, 0.2511], ["Ni", "1a", 0, 0, 0], ["Ni", "2g", 0, 0.5, 0.6317], ["Ir", "1b", 0.5, 0.5, 0], ["Si", "1c", 0.5, 0.5, 0.5], ["Si", "1d", 0, 0, 0.5], ["Si", "2g", 0, 0.5, 0.8545]]}}, "notes_on_the_results": {"notes": ["The formation energy is relative to hcp Hf, ferromagnetic fcc Ni, fcc Ir and diamond Si.", "No lower state came from starting with parallel or opposed spins."]}, "run_times": {"relaxation_and_ground_state": ["The learned potential PET-OMat, first guess at the structure, which DFT may not use (10 atoms): 8 s on 4 vCPUs (Intel Xeon).", "r²SCAN single point, 9 runs: from 12 s (10 atoms, 256 k-points, light settings) to 61 s (20 atoms, 128 k-points, spin-polarised, light settings) on 4 vCPUs (AMD EPYC), summing to 4.4 min.", "r²SCAN single point (20 atoms, 128 k-points, spin-polarised, light settings): 19 s on 16 vCPUs (AMD EPYC).", "r²SCAN relaxation (10 atoms, 294 k-points, 7 steps): 37 s on 4 vCPUs (AMD EPYC).", "r²SCAN single point with band energies (10 atoms, 324 k-points, bands at 164 k-points): 14 s on 16 vCPUs (AMD EPYC).", "r²SCAN single point with density of states (10 atoms, 128 k-points, 1,024-point k-mesh for the density of states): 25 s on 4 vCPUs (AMD EPYC).", "r²SCAN+SOC single point with density of states (10 atoms, 128 k-points, 1,024-point k-mesh for the density of states): 33 s on 16 vCPUs (AMD EPYC).", "Together these used 40 vCPU-minutes."]}}